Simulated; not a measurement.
{"formula": "SmEr3S6", "space_group": "P2_1/m", "property": "elastic stiffness", "method": {"name": "r²SCAN, from the stresses under strains of about 1% with the atoms relaxed, at 0 K", "program": "our DFT code", "known_error": "In our tests of r²SCAN on semiconductors and insulators without moments, the bulk modulus was typically 6% from the measured one (167 crystals), and the shear modulus 4%, mostly too high (57)."}, "notes": ["The constants are the independent ones, in Voigt's notation, with x along a and y in the plane of a and b.", "The first three moduli are a polycrystal's, as Hill's means of Reuss's and Voigt's bounds, and they give the sound speeds and the Debye temperature. The hydrostatic bulk modulus is a single crystal's, in the limit of zero pressure. The minimum conductivity is Cahill's estimate of what vibrations alone would carry in the same solid fully disordered, at high temperature, and isn't the crystal's.", "An elastically stable crystal can still have unstable vibrations.", "With 4f held in the core, any softening from those electrons' order or their response to a strain is left out. In our tests on 19 such crystals of trivalent lanthanides, eight of them elements, the bulk modulus was typically 4% from the measured one.", "The remaining notes are on the crystal's structure and ground state.", "Sm and Er are calculated as trivalent, with their 4f electrons held in the core, so those moments and levels are left out. Their PAW files are pslibrary's, regenerated with an added f projector that was set by agreement with VASP.", "Sm's empty 4f level may really lie below the conduction band, and narrow the gap.", "The gap in r²SCAN is typically 20 to 30% too narrow, by our tests."], "values": {"bulk_modulus_GPa": 80.1, "shear_modulus_GPa": 38.1, "young_modulus_GPa": 98.6, "poisson_ratio": 0.29, "elastically_stable": true, "elastic_constants_GPa": {"C11": 134, "C12": 38.9, "C13": 59.6, "C22": 141, "C23": 52.8, "C33": 146, "C44": 40.1, "C55": 39.4, "C66": 25.9, "C15": 0.4, "C25": -1.0, "C35": -9.1, "C46": 0.4}, "density_g_per_cm3": 6.12, "hydrostatic_bulk_modulus_GPa": 79.7, "bulk_modulus_bounds_GPa": [79.7, 80.5], "shear_modulus_bounds_GPa": [37.1, 39.1], "universal_anisotropy_index": 0.28, "bulk_over_shear_modulus": 2.1, "young_moduli_along_x_y_z_GPa": [107, 119, 108], "linear_compressibilities_along_x_y_z_per_TPa": [4.63, 4.55, 3.36], "longitudinal_sound_speed_km_per_s": 4.62, "transverse_sound_speed_km_per_s": 2.49, "mean_sound_speed_km_per_s": 2.78, "debye_temperature_K": 292, "minimum_lattice_thermal_conductivity_W_per_m_K": 0.66}, "structure": {"cell": {"a": 10.965, "b": 3.933, "c": 11.23, "beta": 108.84}, "sites": [["Sm", "2e", 0.0475, 0.25, 0.1938], ["Er", "2e", 0.1613, 0.25, 0.5858], ["Er", "2e", 0.4384, 0.25, 0.3324], ["Er", "2e", 0.681, 0.25, 0.0023], ["S", "2e", 0.1159, 0.25, 0.9633], ["S", "2e", 0.3955, 0.25, 0.56], ["S", "2e", 0.4775, 0.25, 0.1122], ["S", "2e", 0.738, 0.25, 0.7733], ["S", "2e", 0.8046, 0.25, 0.2511], ["S", "2e", 0.9183, 0.25, 0.5949]], "relaxed_in": "r²SCAN", "starting_structure": "a calculated one from the Materials Project"}, "ground_state": {"method": "r²SCAN", "program": "our DFT code", "energy_above_hull_meV_per_atom": 0, "magnetic_order_without_4f_moments": "none"}, "run_times": {"this_property": ["Our DFT code, r²SCAN relaxation in a fixed cell for the elastic constants, 9 runs (20 atoms, 48 k-points): from 13 s (3 steps) to 45 s (5 steps) on 16 vCPUs, summing to 4.4 min."]}}